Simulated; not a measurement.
{"formula": "SrPtWO6", "space_group": "P312", "property": "orbital make-up of the electronic states", "method": {"name": "r²SCAN, with Löwdin's projections of the states", "program": "our DFT code", "known_error": "In our tests on 61 crystals, our DFT code and VASP agreed within 0.05 eV on a centre and 1 point on a share nine times in ten, but another choice of orbitals often changes a share by 10 to 60% of itself, and typically moves a centre by 0.1 eV, or by 0.3 for an early metal's d and 0.7 for a metal's p."}, "notes": ["Our DFT code projects the states on free atoms' orbitals, made orthogonal by Löwdin's method, and our own script averages over energy, so counts and shares are approximate.", "A shell's centre is the mean energy of the middle 80% of its filled states, over all its element's atoms, and its marks are the means around their 10% and 90% points. Its count includes its share of the bonds, so a formally empty shell has one too.", "What a shell has below the lowest energy that is counted, as in the 2s bands of N, O and F, is left out, so its count can be short.", "Energies are from the valence-band top, and states are counted down to −12 eV. A shell may have gaps between its marks, so its centre is a mean and needn't be a level. Weight in a distant band can pull a mark far out, and the centre too.", "The shares of the highest filled and the lowest empty state are means over any states that are degenerate with them. Those within 0.3 eV can differ, since a flatter band nearby can outweigh that state.", "The rest of the states lies in shells that aren't named, such as most elements' outer s, or in no orbital, as between the atoms. Most metals' empty p shells aren't projected on, so their neighbours' counts and shares take in part of that weight.", "The empty d shell of Sr is projected on for the shares, and not for the counts.", "The d shell of Sr is wide enough to take in part of the neighbours' states, so its weight in the filled states can be too high.", "These states are calculated without spin–orbit coupling, which would split Pt 5d and W 5d.", "The remaining notes are on the crystal's structure and ground state.", "In our tests on compounds of Rh, Ir, Pd, Pt or Au with oxygen or a halogen, the gap in r²SCAN was typically 30 to 50% narrower than HSE06's, which may itself be too wide.", "With spin–orbit coupling a gap in r²SCAN is usually too narrow, so it needn't be nearer the real one than the gap without."], "structure": {"cell": {"a": 5.254, "c": 5.322}, "sites": [["Sr", "1a", 0, 0, 0], ["Pt", "1d", "1/3", "2/3", 0.5], ["W", "1f", "2/3", "1/3", 0.5], ["O", "6l", 0.3813, 0.0127, 0.2984]], "relaxed_in": "r²SCAN", "starting_structure": "a calculated one from the Alexandria database"}, "values": {"filled_shells": {"Pt 5d": {"electrons_per_atom": 7.6, "centre_eV": -3.58, "lower_mark_eV": -6.5, "upper_mark_eV": -0.3}, "W 5d": {"electrons_per_atom": 3.0, "centre_eV": -5.13, "lower_mark_eV": -6.6, "upper_mark_eV": -2.0}, "O 2p": {"electrons_per_atom": 4.9, "centre_eV": -3.46, "lower_mark_eV": -6.2, "upper_mark_eV": -1.2}}, "shares_within_0.3_eV_of_the_valence_band_top_percent": {"O 2p": 55, "Pt 5d": 40, "W 5d": 2, "Sr 4d": 1, "the rest": 2}, "shares_within_0.3_eV_of_the_conduction_band_bottom_percent": {"W 5d": 37, "O 2p": 31, "Pt 5d": 23, "Sr 4d": 2, "the rest": 6}, "shares_of_the_highest_filled_state_percent": {"O 2p": 61, "Pt 5d": 37, "the rest": 1}, "shares_of_the_lowest_empty_state_percent": {"O 2p": 32, "W 5d": 30, "Pt 5d": 29, "Sr 4d": 4, "the rest": 5}}, "ground_state": {"method": "r²SCAN", "program": "our DFT code", "energy_above_hull_meV_per_atom": 115, "magnetic_order": "none"}, "run_times": {"this_property": ["Our DFT code, r²SCAN single point with density of states, 2 runs (9 atoms, 180 k-points, 1,584-point k-mesh for the density of states): 14 to 16 s each on 16 vCPUs (AMD EPYC).", "Of these, the runs added for the analysis of the shells (methods run: r²SCAN) used 4.3 vCPU-minutes.", "Of these, the runs added for the analysis of the band edges (methods run: r²SCAN) used 3.7 vCPU-minutes.", "A calculation may also rest on runs that weren't added for it."]}}